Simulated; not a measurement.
{"formula": "La2SnS5", "space_group": "Pbam", "property": "point defect", "of": {"defect": "S on Sn's site"}, "method": {"name": "r²SCAN supercell at one k-point, searched from several starting structures in PBEsol, corrected for its size, and set against HSE06's band edges", "program": "VASP 6.6.1, with our DFT code for the band edges and the permittivity, and pydefect 0.10.1 for the correction", "known_error": "This sort of defect wasn't checked systematically, but donors' levels deeper than 0.1 eV were 0.4 eV from measured ones on average, and anion vacancies' 0.6 eV; formation energies were 0.5 eV off for Schottky and Frenkel pairs, nearly all in halides, and a like calculation of neutral oxygen vacancies was 0.8 eV off."}, "notes": ["Only the nearest neighbours are listed, so longer bonds may be left out."], "caution": "Some of these results are doubtful; see the notes after them.", "structure": {"cell": {"a": 7.978, "b": 11.352, "c": 4.024}, "sites": [["La", "4g", 0.0742, 0.3312, 0], ["Sn", "2b", 0, 0, 0.5], ["S", "2d", 0, 0.5, 0.5], ["S", "4g", 0.1867, 0.0697, 0], ["S", "4h", 0.1431, 0.7987, 0.5]], "relaxed_in": "r²SCAN", "starting_structure": "a calculated one from the Materials Project"}, "values": {"host_band_gap_eV": 0.59, "stable_charges": [0], "further_charges_may_be_stable": true, "transition_levels": [], "formation_energy_with_fermi_level_at_valence_band_top_eV": {"0": 2.1}, "formation_energy_with_fermi_level_in_mid_gap_eV": 2.1, "growth_for_these_energies": {"favours_the_defect": "most", "chemical_potentials_from_elements_at_0_K_eV": {"S": -0.1, "Sn": -1.26}, "in_equilibrium_with": ["solid SnS₂ from the Materials Project", "solid LaS₂ from the Materials Project"]}, "opposite_growth": {"chemical_potentials_from_elements_at_0_K_eV": {"S": -0.71, "Sn": -0.26}, "in_equilibrium_with": ["solid La₂S₃ from the Materials Project", "solid SnS from the Materials Project"], "adds_to_formation_energy_eV": 1.61}}, "ground_state": {"method": "r²SCAN", "program": "our DFT code", "energy_above_hull_meV_per_atom": 0, "magnetic_order": "none"}, "notes_on_the_results": {"notes": ["Charges from +2 to 0 were calculated, in a supercell of 64 atoms whose images lie 11.3 Å apart. There, at one mean-value k-point, away from Γ, VASP relaxed ten defect structures with PBEsol, and then, with r²SCAN, the best at each charge that the defect held. A relaxation stops, often at its first step in the second functional, once it is predicted to gain under 4 meV more in the first or 8 meV in the second, and that gain is counted. One that runs out of steps may have up to 50 meV left. The size correction (after Kumagai and Oba) uses a static permittivity of 22 to 27 by axis, from our DFT code's perturbation theory with r²SCAN. That functional gives this crystal a direct gap of only 0.31 eV, so the permittivity is a rough one, from a coarse k-mesh that avoids the points of high symmetry.", "Aligned by the mean electrostatic potential, HSE06's valence-band top lies 0.30 eV below r²SCAN's, and its conduction-band bottom 0.08 eV above r²SCAN's, whose gap is 0.21 eV with the supercell's settings. These values leave out spin–orbit coupling, which hardly changes the ground state's gap. Unless it is said below, a deep level stays put while those edges move, so its depth changes by that edge's shift.", "The defect is neutral at every Fermi level, with no level in the gap.", "At a charge of 0, it has 4 S at 2.23 to 2.70 Å, where Sn had 6 S at 2.55 to 2.63 Å (of which 2 S are now 3.16 to 3.19 Å away), and lies 0.5 Å off the site.", "No run was made at a negative charge, since the search stops where PBEsol shows no level of the defect's own for more electrons, so such a state isn't ruled out.", "The remaining notes are on the crystal's structure and ground state.", "In r²SCAN, a gap as narrow as this crystal's is often half the real one, or less."]}, "run_times": {"this_property": ["Our DFT code, r²SCAN single point (16 atoms, 24 k-points): 13 s on 4 vCPUs (AMD EPYC).", "Our DFT code, HSE06 single point with band energies, 2 runs (16 atoms, 48 k-points): 2.0 min (bands at 1 k-point) and 2.6 min (bands at 4 k-points) on 32 vCPUs (AMD EPYC).", "Our DFT code, r²SCAN single point with band energies (16 atoms, 72 k-points, bands at 4 k-points): 24 s on 4 vCPUs (AMD EPYC).", "Our DFT code, r²SCAN DFPT permittivity and Born charges with their ground state (16 atoms, 30 k-points): 2.5 min on 16 vCPUs (AMD EPYC).", "Our DFT code, r²SCAN DFPT Γ-point phonons with their ground state (16 atoms, 30 k-points): 21 min on 16 vCPUs (AMD EPYC).", "pydefect, finite-size charge corrections, 5 runs: 2 to 3 s each on 4 vCPUs (AMD EPYC), summing to 13 s.", "Its runs, timed or not, include those on the perfect crystal, and any on an element, but not those behind its hull of competing phases."]}}